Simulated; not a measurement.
{"formula": "Zr", "space_group": "P6_3/mmc", "property": "relaxed structure and ground state", "method": {"name": "LDA", "program": "dft", "in_general": "The crystal is relaxed with density functional theory in a plane-wave PAW code, using LDA, the local density approximation, with spin. DFT starts from a learned potential's guess (PET-MAD or PET-OMat) where that lies near the starting structure, and from the starting structure too where the guess goes far. A few collinear magnetic orders are tried wherever a moment survives, and the relaxation keeps the starting symmetry unless such an order lowers it. All this is at 0 K, for perfectly ordered crystals, without zero-point energy, spin–orbit coupling, a Hubbard U or long-range dispersion forces."}, "values": {"volume_Å3_per_atom": 21.79, "density_g_per_cm3": 6.95, "formation_energy_eV_per_atom": 0.015, "band_gap_eV": 0.0, "magnetic_order": "none"}, "structure": {"cell": {"a": 3.146, "c": 5.085}, "sites": [["Zr", "2c", "1/3", "2/3", 0.25]], "relaxed_in": "LDA", "starting_structure": "a measured one from the Crystallography Open Database", "before_relaxation": {"space_group": "P6_3/mmc", "cell": {"a": 3.232, "c": 5.147}, "sites": [["Zr", "2c", "1/3", "2/3", 0.25]]}}, "measured": ["Measured at an unlisted temperature: a = 3.232 Å and c = 5.147 Å (Wyckoff, Crystal Structures, volume 1, 1963; COD 9008523). The relaxed volume is 6.4% smaller."], "notes_on_the_results": {"notes": ["Relaxed Zr: space group P6_3/mmc, 2 atoms in the primitive cell, 21.79 Å³ per atom, 6.95 g/cm³", "Neighbours: Zr has 12 Zr (6 at 3.12 and 6 at 3.15 Å) [anticuboctahedron].", "Formation energy: 0.015 eV per atom, from ω-Zr (space group P6/mmm; LDA puts this form 15 meV per atom lower than hcp Zr).", "Magnetism: no moments. No lower state came from starting with parallel or opposed spins.", "Band gap (LDA): none, so it is a metal. The density of states at the Fermi level, averaged over about 0.1 eV, is 1.04 per eV per atom."]}, "run_times": {"this_calculation": ["LDA single point, 7 runs: from 1 s (2 atoms, 1,521 k-points, light settings) to 8 s (4 atoms, 882 k-points, spin-polarised, light settings) on 4 vCPUs (AMD EPYC), summing to 26 s.", "LDA relaxation, 2 runs (2 atoms): 10 s (2,560 k-points, 6 steps) and 15 s (5,733 k-points, 5 steps) on 4 vCPUs (AMD EPYC).", "LDA single point with band energies (2 atoms, 1,176 k-points, bands at 356 k-points): 2 s on 4 vCPUs (AMD EPYC).", "Together these used 3.5 vCPU-minutes."]}}